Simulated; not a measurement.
{"formula": "MoIr2Zn", "space_group": "P4/mmm", "property": "optical response and colour of a metal", "method": {"name": "r²SCAN", "program": "dft", "known_error": "In our tests on 21 metals, its reflectance near 633 nm missed the measured one by 4 percentage points in the median, but by 19 to 28 in copper, TiN and AuAl₂, and in an earlier test by 38 in VN."}, "notes": ["The spectrum is that of independent particles, without local fields or spin–orbit coupling. The free electrons' damping isn't calculated, but taken as 0.1 eV. The transitions between bands are smeared by 0.1 eV, and their lifetimes, which would smooth peaks and dips, are left out.", "A reflectance is a flat surface's at normal incidence, and the colour is that of its mirror reflection in daylight. They and ε are means over polarisations. The film is free-standing and has that mean ε, and the sunlight is AM1.5G. The sphere is far smaller than the wavelength, and a value for a range is a mean over photon energy.", "The lowest plasmon is taken as the first energy at which ε₁ rises through zero with an ε₂ under 2, or under 5 if that zero is sharp. The strongest peak of energy loss can lie far higher. Over 8 eV ε₁ often grazes zero, so the plasmon can be many eV wide, and another zero could have counted. Its energy hasn't been tested against measurement."], "values": {"unscreened_plasma_energy_of_free_electrons_eV": 6.9, "least_unscreened_plasma_energy_over_polarisations_eV": 6.49, "polarisation_of_plasmon_and_onset": "none, as they are those of the mean ε", "lowest_plasmon_eV": 13.15, "interband_onset_eV": null, "reflectance_percent": {"450 nm": 58, "550 nm": 65, "633 nm": 64, "650 nm": 64}, "permittivity_at_633_nm": {"ε1": -3.5, "ε2": 37}, "interband_ε2": {"0.5 eV": 45, "0.75 eV": 32, "1 eV": 31, "1.25 eV": 23, "1.5 eV": 26, "2 eV": 35, "3 eV": 21, "5 eV": 10}, "plasmonic_quality_−ε1/ε2_at_633_nm": 0.09, "colour_CIELAB": {"L*": 84, "a*": -2, "b*": 5, "C*": 6}, "sunlight_absorbed_by_an_opaque_piece_percent": 35, "daylight_through_a_10_nm_film_percent": 13, "width_of_hyperbolic_range_eV": 0.0, "absorption_of_a_small_sphere_in_water_um2_per_um3": {"400 to 700 nm": 10, "700 to 1350 nm": 4.3}, "mean_interband_ε2_from_800_to_2500_nm": 29}, "structure": {"cell": {"a": 2.816, "c": 7.167}, "sites": [["Mo", "1a", 0, 0, 0], ["Ir", "2h", 0.5, 0.5, 0.254], ["Zn", "1b", 0, 0, 0.5]], "relaxed_in": "r²SCAN", "starting_structure": "a calculated one from the Alexandria database"}, "ground_state": {"method": "r²SCAN", "program": "dft", "energy_above_hull_meV_per_atom": 6, "magnetic_order": "none"}, "notes_on_the_results": {"notes": ["The free electrons' plasma energy is 6.90 eV (7.1 across c and 6.5 along c). The mean ε₁ first rises through zero at 1.38 eV, but with an ε₂ of 24 that is too damped to count as a plasmon. The lowest zero that is sharp, or has little loss, is the plasmon at 13.15 eV.", "Up to 8 eV, the mean ε₂ of the transitions between bands has a local peak of 41 at 1.8 eV. It is already over 1 at 0.3 eV, the lowest energy that is looked at, so no onset is given. A clear window, in which it stays under 1 just above the plasmon, is looked for only where the plasmon lies under 5 eV.", "At 633 nm, by axis, ε is 2.3 + 34i across c and −15 + 44i along c. Depending on the polarisation, it reflects 61% across c and 71% along c, a contrast of 11 points by the unrounded values.", "Between 0.5 and 5 eV, a small sphere of it in water absorbs with its most prominent peak at 1.36 eV, where its cross-section for each volume is 5.9 μm² per μm³ and ε is −3.5 + 24i for the polarisation that absorbs most. By 5 eV that cross-section has risen further, to 49. The sphere's plasmon needs ε₁ near −3.5 and a small ε₂.", "From 1.81 eV to 2.10 eV, ε₁ is negative for one polarisation and positive for another, and that is the widest of several such stretches. But to count as hyperbolic it has to be larger in size than ε₂ in both, and no such range is 0.05 eV wide. Within that stretch it comes nearest at 1.85 eV, where ε is 4.7 + 35i across c and −6.9 + 54i along c."]}, "run_times": {"this_property": ["r²SCAN single point with independent-particle optics (4 atoms, 968 k-points, 484-point k-mesh for the optics, 65 bands, k·p interpolation between the k-points): 46 s on 4 vCPUs (AMD EPYC)."]}}